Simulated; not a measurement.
{"formula": "Ta5Fe4Ru", "space_group": "P4/mmm", "property": "optical response and colour of a metal", "method": {"name": "r²SCAN", "program": "dft", "known_error": "In our tests on 21 metals, its reflectance near 633 nm missed the measured one by 4 percentage points in the median, but by 19 to 28 in copper, TiN and AuAl₂, and in an earlier test by 38 in VN."}, "notes": ["The spectrum is that of independent particles, without local fields or spin–orbit coupling. The free electrons' damping isn't calculated, but taken as 0.1 eV. The transitions between bands are smeared by 0.1 eV, and their lifetimes, which would smooth peaks and dips, are left out.", "A reflectance is a flat surface's at normal incidence, and the colour is that of its mirror reflection in daylight. They and ε are means over polarisations. The film is free-standing and has that mean ε, and the sunlight is AM1.5G. The sphere is far smaller than the wavelength, and a value for a range is a mean over photon energy.", "These are the figures of the magnetic order that is given, and can change much with that order. The plasma energy and colour can be far off if the moments are false.", "The lowest plasmon is taken as the first energy at which ε₁ rises through zero with an ε₂ under 2, or under 5 if that zero is sharp. The strongest peak of energy loss can lie far higher. Over 8 eV ε₁ often grazes zero, so the plasmon can be many eV wide, and another zero could have counted. Its energy hasn't been tested against measurement.", "The remaining notes are on the crystal's structure and ground state.", "r²SCAN puts the magnetic metals Cr, Fe and Co too low in energy beside many of their compounds, so one that has been made can seem unstable, most of all where that element is among its competing phases.", "r²SCAN can give a metal moments that are too large, or that the real one lacks, and can choose the wrong order."], "values": {"unscreened_plasma_energy_of_free_electrons_eV": 4.26, "least_unscreened_plasma_energy_over_polarisations_eV": 3.32, "polarisation_of_plasmon_and_onset": "across c", "lowest_plasmon_eV": 21.79, "interband_onset_eV": null, "reflectance_percent": {"450 nm": 52, "550 nm": 54, "633 nm": 53, "650 nm": 53}, "permittivity_at_633_nm": {"ε1": 6.8, "ε2": 24}, "interband_ε2": {"0.5 eV": 47, "0.75 eV": 37, "1 eV": 28, "1.25 eV": 32, "1.5 eV": 28, "2 eV": 24, "3 eV": 20, "5 eV": 14}, "colour_CIELAB": {"L*": 78, "a*": -1, "b*": 1, "C*": 2}, "sunlight_absorbed_by_an_opaque_piece_percent": 43, "daylight_through_a_10_nm_film_percent": 18, "width_of_hyperbolic_range_eV": 0.0, "absorption_of_a_small_sphere_in_water_um2_per_um3": {"400 to 700 nm": 10, "700 to 1350 nm": 4.6}, "mean_interband_ε2_from_800_to_2500_nm": 33}, "structure": {"cell": {"a": 3.079, "c": 15.477}, "sites": [["Ta", "1a", 0, 0, 0], ["Ta", "2g", 0, 0, 0.1967], ["Ta", "2g", 0, 0, 0.3934], ["Fe", "2h", 0.5, 0.5, 0.0983], ["Fe", "2h", 0.5, 0.5, 0.2983], ["Ru", "1d", 0.5, 0.5, 0.5]], "relaxed_in": "r²SCAN", "starting_structure": "a calculated one from the Alexandria database"}, "ground_state": {"method": "r²SCAN", "program": "dft", "energy_above_hull_meV_per_atom": 41, "magnetic_order": "ferromagnetic"}, "notes_on_the_results": {"notes": ["The free electrons' plasma energy is 4.26 eV (4.7 across c and 3.3 along c). The plasmon is given for light polarised across c, where the crystal conducts best. That polarisation's ε₁ first rises through zero at 0.97 eV, but with an ε₂ of 30 that is too damped to count as a plasmon. The lowest zero that is sharp, or has little loss, is the plasmon at 21.79 eV.", "For light polarised across c, the ε₂ of the transitions between bands is already over 1 at 0.3 eV, the lowest energy that is looked at, so no onset is given. A clear window, in which it stays under 1 just above the plasmon, is looked for only where the plasmon lies under 5 eV.", "The absorption of a small sphere of it in water has no strong, clear peak between 0.5 and 5 eV, but rises to 37 μm² per μm³ by 5 eV. The sphere's plasmon needs ε₁ near −3.5 and a small ε₂.", "From 4.13 eV to 4.25 eV, ε₁ is negative for one polarisation and positive for another. But to count as hyperbolic it has to be larger in size than ε₂ in both, and no such range is 0.05 eV wide. Within that stretch it comes nearest at 4.21 eV, where ε is −0.35 + 17i across c and 0.45 + 19i along c."]}, "run_times": {"this_property": ["r²SCAN single point with independent-particle optics (10 atoms, 576 k-points, 288-point k-mesh for the optics, 173 bands, k·p interpolation between the k-points, spin-polarised): 4.0 min on 4 vCPUs (AMD EPYC)."]}}